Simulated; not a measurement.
{"formula": "Lu2(CN2)3", "space_group": "R32", "property": "band gap", "method": {"name": "HSE06, without phonons or spin–orbit coupling, but for the values that name the coupling", "program": "dft", "known_error": "In our tests on crystals other than halides to which it gave 4 to 6 eV, HSE06 missed 14 measured band gaps by 0.4 eV on average, nearly always too narrow, and 28 edges of absorption by as much, either way."}, "notes": ["HSE06's band edges were sought on its k-mesh, at points where the ground state's bands lie at or near their edges, and where its own levels pointed to a narrower gap. So a place that symmetry doesn't fix is usually taken from those bands, and is only rough.", "Coordinates of k are in the reciprocal axes of the conventional cell.", "The remaining notes are on the crystal's structure and ground state.", "A real form can lie above another if it is made at high pressure or temperature. DFT can also misrank two forms, as r²SCAN puts rutile above anatase, and hcp Co above bcc."], "structure": {"cell": {"a": 6.223, "c": 14.921}, "sites": [["Lu", "6c", 0, 0, 0.173], ["C", "9d", 0.2865, 0, 0], ["N", "18f", 0.0059, 0.4287, 0.5915]], "relaxed_in": "r²SCAN", "starting_structure": "a calculated one from the Materials Project"}, "values": {"band_gap_eV": 4.93, "gap_type": "indirect", "valence_top_at": "near k = (0, 0, 0.32)", "conduction_bottom_at": "near k = (0.33, 0, 0.33)", "least_direct_gap_eV": 5.0, "least_direct_gap_at": "near k = (0, 0, 0.29)", "band_gap_with_spin_orbit_eV": 4.9}, "ground_state": {"method": "r²SCAN", "program": "dft", "energy_above_hull_meV_per_atom": 47, "band_gap_eV": 4.05, "magnetic_order": "none"}, "notes_on_the_results": {"notes": ["The gap with spin–orbit coupling is HSE06's, less the 0.03 eV that the coupling takes from the gap in r²SCAN on this structure.", "The remaining notes are on the crystal's structure and ground state.", "The crystal lies 47 meV per atom above another structure of this formula, a measured one (COD 4306067) in space group R-3c."]}, "run_times": {"this_property": ["HSE06 single point with band energies (11 atoms, 3×3×3 k-mesh, bands at 4 k-points): 16 s on 16 vCPUs (AMD EPYC).", "r²SCAN+SOC single point with band energies (11 atoms, 4×4×4 k-mesh, with a search for the band edges over many further k-points): 16 s on 16 vCPUs (AMD EPYC).", "Together these used 8.5 vCPU-minutes.", "Of these, the runs added for a study of the band edges with spin–orbit coupling (methods run: r²SCAN+SOC) used 4.3 vCPU-minutes.", "A calculation may also rest on runs that weren't added for it."]}}